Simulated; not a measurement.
{"formula": "Cs3Ta2AsS11", "space_group": "P2_1/c", "property": "Bader charges", "method": {"name": "r²SCAN+rVV10, with Bader's analysis of the density", "program": "our DFT code", "known_error": "In our tests on over 100 crystals, our DFT code's and VASP's mean charges of an element differed by 0.01 e in the median, and by about 0.3 e at most, in perchlorates, where our DFT code's match a calculation with all the electrons."}, "notes": ["Sites are numbered by element in the order of the structure's list, and are given only where an element's atoms differ by 0.05 e or more.", "A Bader charge is not an oxidation state: in a salt it's usually smaller, and in an alloy it also counts how the atoms share the space.", "Our own script averages the atoms' charges, and gives any maximum of the density on a bond between two like atoms of a non-metal or metalloid to those atoms.", "The values leave out spin–orbit coupling.", "The remaining notes are on the crystal's structure and ground state.", "The gap in r²SCAN+rVV10 is typically 20 to 30% too narrow, by our tests."], "structure": {"cell": {"a": 9.626, "b": 13.636, "c": 16.361, "beta": 116.82}, "sites": [["Cs", "4e", 0.0534, 0.0977, 0.1844], ["Cs", "4e", 0.1857, 0.5773, 0.96], ["Cs", "4e", 0.4382, 0.0423, 0.8103], ["Ta", "4e", 0.0936, 0.1943, 0.9036], ["Ta", "4e", 0.4477, 0.2049, 0.5779], ["As", "4e", 0.2683, 0.7004, 0.1928], ["S", "4e", 0.0242, 0.6351, 0.1254], ["S", "4e", 0.0592, 0.1402, 0.7677], ["S", "4e", 0.1506, 0.0534, 0.005], ["S", "4e", 0.1896, 0.2038, 0.5766], ["S", "4e", 0.1766, 0.6586, 0.6181], ["S", "4e", 0.2968, 0.1752, 0.41], ["S", "4e", 0.2989, 0.7106, 0.3375], ["S", "4e", 0.3419, 0.1106, 0.9951], ["S", "4e", 0.3689, 0.2278, 0.1897], ["S", "4e", 0.4721, 0.5527, 0.8762], ["S", "4e", 0.4858, 0.7375, 0.0492]], "relaxed_in": "r²SCAN+rVV10", "starting_structure": "a calculated one from the Materials Cloud three-dimensional crystals database, as copied in the data set Massive Atomic Diversity"}, "values": {"mean_charges_e": {"Cs": 0.84, "Ta": 2.1, "As": 0.79, "S": -0.68}, "charges_of_unlike_sites_e": {"S1": -0.87, "S2": -0.93, "S3": -0.52, "S4": -0.56, "S5": -0.8, "S6": -0.51, "S7": -0.83, "S8": -0.51, "S9": -0.54, "S10": -0.94, "S11": -0.48}, "mean_basin_volumes_Å3": {"Cs": 37.6, "Ta": 12.1, "As": 21.6, "S": 28.8}}, "ground_state": {"method": "r²SCAN+rVV10", "program": "our DFT code", "energy_above_hull_meV_per_atom": 0, "magnetic_order": "none"}, "run_times": {"this_property": ["Our DFT code, r²SCAN+rVV10 single point with Bader charges (68 atoms, 24 k-points): 3.4 min on 16 vCPUs (Intel Xeon)."]}}